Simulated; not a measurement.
{"formula": "PrCo(CN)6", "space_group": "P6_3/mmc", "property": "Bader charges", "method": {"name": "r²SCAN, with Bader's analysis of the density", "program": "our DFT code", "known_error": "In our tests on ten compounds of lanthanides with 4f in the core, our DFT code's charge on the lanthanide was 0.03 to 0.08 e higher than VASP's, and no other element's differed by more."}, "notes": ["A Bader charge is not an oxidation state: in a salt it's usually smaller, and in an alloy it also counts how the atoms share the space.", "Our own script averages the atoms' charges, and gives any maximum of the density on a bond between two like atoms of a non-metal or metalloid to those atoms.", "The remaining notes are on the crystal's structure and ground state.", "Pr is calculated as trivalent, with its 4f electrons held in the core, so their moment and levels are left out. Its PAW file is pslibrary's, regenerated with an added f projector that was set by agreement with VASP.", "The gap in r²SCAN is usually too narrow, but the 4f levels that are left out, above all Pr's and Tb's, can really lie inside a wide gap, and make the real one narrower still.", "r²SCAN puts the magnetic metals Cr, Fe and Co too low in energy beside many of their compounds, so this crystal's energy above the hull may be too high."], "values": {"mean_charges_e": {"Pr": 2.37, "Co": 1.02, "C": 0.94, "N": -1.51}, "mean_basin_volumes_Å3": {"Pr": 19.4, "Co": 7.7, "C": 10.4, "N": 22.3}}, "structure": {"cell": {"a": 7.628, "c": 13.257}, "sites": [["Pr", "2c", "1/3", "2/3", 0.25], ["Co", "2a", 0, 0, 0], ["C", "12k", 0.1151, 0.2302, 0.0816], ["N", "12k", 0.1861, 0.3722, 0.1329]], "relaxed_in": "r²SCAN", "starting_structure": "a calculated one from the Materials Project"}, "ground_state": {"method": "r²SCAN", "program": "our DFT code", "energy_above_hull_meV_per_atom": 245, "magnetic_order_without_4f_moments": "none"}, "notes_on_the_results": {"notes": ["The basins leave out 33% of the cell, where the density is under 0.001 electrons per bohr³."]}, "run_times": {"this_property": ["Our DFT code, r²SCAN single point with Bader charges (28 atoms, 75 k-points): 58 s on 4 vCPUs (AMD EPYC)."]}}